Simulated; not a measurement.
{"formula": "Rb4CuCo2O7", "space_group": "P-1", "property": "orbital make-up of the electronic states", "method": {"name": "r²SCAN+U (U = 3 eV on Cu and 2.3 eV on Co), with Löwdin's projections of the states", "program": "our DFT code", "known_error": "In our tests on eleven compounds of Cr to Ni, VASP's U, which acts on other orbitals than our DFT code's, gave the d states 1 to 9 points more of the valence edge, in one made the lowest empty state another band's, and moved the d states' centre up by up to 0.4 eV and the anion's p down by up to 0.6 in the five where those were compared, while another choice of orbitals often changes a share by 10 to 60% of itself."}, "notes": ["Our DFT code projects the states on free atoms' orbitals, made orthogonal by Löwdin's method, and our own script averages over energy, so counts and shares are approximate.", "A shell's centre is the mean energy of the middle 80% of its filled states, over all its element's atoms, and its marks are the means around their 10% and 90% points. Its count includes its share of the bonds, so a formally empty shell has one too.", "What a shell has below the lowest energy that is counted, as in the 2s bands of N, O and F, is left out, so its count can be short.", "Energies are from the valence-band top, and states are counted down to −12 eV, or −17 for Rb 4p. A shell may have gaps between its marks, so its centre is a mean and needn't be a level. Weight in a distant band can pull a mark far out, and the centre too.", "The U lowers the filled states of the shell that it acts on and raises the empty ones, so these figures depend on its size.", "The shares of the highest filled and the lowest empty state are means over any states that are degenerate with them. Those within 0.3 eV can differ, since a flatter band nearby can outweigh that state.", "The rest of the states lies in shells that aren't named, such as most elements' outer s, or in no orbital, as between the atoms. Most metals' empty p shells aren't projected on, so their neighbours' counts and shares take in part of that weight.", "These states are calculated without spin–orbit coupling, which would split Rb 4p.", "The remaining notes are on the crystal's structure and ground state.", "In our tests on ten oxides and oxychlorides of divalent Cu, the gap in r²SCAN with a U missed measured ones by 0.4 eV on average, and was from 1.0 too narrow to 0.4 too wide.", "r²SCAN+U can choose the wrong magnetic order, or give one to a crystal that really has none.", "Where Cu is beyond divalent, the gap and the moments can be false: r²SCAN with a U gave both to LaCuO₃, whose films are paramagnetic metals (Wang et al., arXiv:2504.07369, 2025)."], "caution": "The crystal's structure or ground state is in some doubt; see the notes after the results.", "structure": {"cell": {"a": 6.346, "b": 7.228, "c": 7.24, "alpha": 115.26, "beta": 98.63, "gamma": 106.65}, "sites": [["Rb", "2i", 0.1942, 0.4242, 0.7773], ["Rb", "2i", 0.4515, 0.9423, 0.7202], ["Cu", "1a", 0, 0, 0], ["Co", "2i", 0.2682, 0.4203, 0.2672], ["O", "1h", 0.5, 0.5, 0.5], ["O", "2i", 0.0109, 0.7505, 0.7471], ["O", "2i", 0.2786, 0.6578, 0.2546], ["O", "2i", 0.2972, 0.2118, 0.0311]], "relaxed_in": "r²SCAN+U (U = 3 eV on Cu and 2.3 eV on Co)", "starting_structure": "a calculated one from the Open Quantum Materials Database"}, "values": {"filled_shells": {"Rb 4p": {"electrons_per_atom": 6.0, "centre_eV": -9.75, "lower_mark_eV": -10.0, "upper_mark_eV": -9.5}, "Cu 3d": {"electrons_per_atom": 9.3, "centre_eV": -3.34, "lower_mark_eV": -5.0, "upper_mark_eV": -1.5}, "Co 3d": {"electrons_per_atom": 6.7, "centre_eV": -5.02, "lower_mark_eV": -6.9, "upper_mark_eV": -1.3}, "O 2p": {"electrons_per_atom": 5.1, "centre_eV": -2.16, "lower_mark_eV": -4.9, "upper_mark_eV": -0.5}}, "shares_within_0.3_eV_of_the_valence_band_top_percent": {"O 2p": 77, "Cu 3d": 11, "Co 3d": 9, "the rest": 3}, "shares_within_0.3_eV_of_the_conduction_band_bottom_percent": {"Co 3d": 67, "O 2p": 28, "Cu 3d": 1, "the rest": 4}, "shares_of_the_highest_filled_state_percent": {"O 2p": 72, "Cu 3d": 19, "Co 3d": 6, "the rest": 3}, "shares_of_the_lowest_empty_state_percent": {"Co 3d": 65, "O 2p": 29, "Cu 3d": 1, "the rest": 4}}, "ground_state": {"method": "r²SCAN+U", "program": "our DFT code", "energy_above_hull_meV_per_atom": 46, "magnetic_order": "antiferromagnetic"}, "notes_on_the_results": {"notes": ["The highest energy at which Rb 4p holds most of the states is −9.40 eV, and the next band begins 2.40 eV above that.", "The remaining notes are on the crystal's structure and ground state.", "The electrons with a U may settle in several states, and this is the lowest that a search found in this cell."]}, "run_times": {"this_property": ["Our DFT code, r²SCAN+U single point with density of states (28 atoms, 48 k-points, 360-point k-mesh for the density of states, spin-polarised): 4.2 min on 16 vCPUs (Intel Xeon)."]}}